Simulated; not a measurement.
{"formula": "Er2Mg2Ru", "space_group": "I4/mmm", "property": "surface energy and work function", "of": {"face": "(1 0 1)", "termination": "Er, with Mg at 0.73 Å beneath it as cut"}, "method": {"name": "r²SCAN on a slab", "program": "our DFT code"}, "notes": ["The slab is bare and stoichiometric. A learned potential (PET-OMat) chose its cut and starting positions, from which r²SCAN relaxed it.", "The remaining notes are on the crystal's structure and ground state.", "Er is calculated as trivalent, with its 4f electrons held in the core, so their moment and levels are left out. Its PAW file is pslibrary's, regenerated with an added f projector that was set by agreement with VASP."], "caution": "Some of these results are doubtful; see the notes after them.", "structure": {"cell": {"a": 3.38, "c": 20.193}, "sites": [["Er", "4e", 0, 0, 0.4201], ["Mg", "4e", 0, 0, 0.2021], ["Ru", "2a", 0, 0, 0]], "relaxed_in": "r²SCAN", "starting_structure": "a calculated one from the Materials Project", "slab": {"atoms": 25, "thickness_A": 16.7, "surface_cell": {"a": 3.38, "b": 10.38, "gamma": 99.4}}}, "values": {"surface_energy_J_per_m2": null, "work_function_eV": null}, "ground_state": {"method": "r²SCAN", "program": "our DFT code", "energy_above_hull_meV_per_atom": 0, "magnetic_order_without_4f_moments": "none"}, "notes_on_the_results": {"notes": ["More than 3.5 Å below the face, neighbouring atoms move 0.6 Å against each other as the slab relaxes, so it may no longer be a piece of this crystal. So its figures are unreliable, and none is given as a value.", "The cut breaks 11.6 Er–Mg (3.44 Å), 11.6 Er–Ru (2.88 Å), 11.6 Mg–Mg (3.07 to 3.38 Å) and 8.7 Er–Er (3.23 to 3.38 Å) bonds per nm², for the two new faces together."], "on_the_method": {"known_error": "None applies, since it gives no value."}}, "run_times": {"this_property": ["The learned potential PET-OMat, first guess at the structure, which DFT may not use (5 atoms): 10 s on 4 vCPUs (AMD EPYC).", "The learned potential PET-OMat, screening and relaxations of candidate slabs, 3 runs (at most 112 atoms): from 32 s (1 face) to 2.7 min (14 faces) on 16 vCPUs, summing to 3.8 min.", "Our DFT code, r²SCAN relaxation in a fixed cell, 6 runs (cell with vacuum): from 10 s (10 atoms, 121 k-points, 4 steps) to 3.7 min (50 atoms, 24 k-points, 6 steps) on 16 vCPUs, summing to 10 min.", "Our DFT code, r²SCAN single point, 5 runs: from 30 s (10 atoms, 256 k-points, cell with vacuum) to 95 s (5 atoms, 1,920 k-points) on 4 vCPUs (Intel Xeon), summing to 5.0 min.", "Our DFT code, r²SCAN single point, 6 runs: from 24 s (10 atoms, 880 k-points) to 4.2 min (50 atoms, 40 k-points, cell with vacuum) on 16 vCPUs, summing to 11 min.", "Together these used 7.0 vCPU-hours.", "These runs were for 6 cuts of its faces together."]}}